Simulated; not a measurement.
{"material": "amorphous Al₅₀Si₅₀ oxide", "family": "silicate glasses and oxynitrides", "design": {"base": "Si", "second": "Al", "second_percent": 50, "third": null, "third_percent": 0, "fourth": null, "fourth_percent": 0, "nitrogen": 0}, "nominal_atomic_percent": {"Al": 18.18, "O": 63.64, "Si": 18.18}, "method": "One cell of this glass, which learned potentials quenched from the melt and DFT then relaxed. One cell's values scatter about the glass's. Springs kept the hot anions from pairing. So fast a quench leaves more disorder than a real glass has, and the composition may really crystallise or unmix. VASP then calculated the cells in r²SCAN+rVV10 at one k-point, without spin. A cell counts as relaxed if no force is over 0.15 eV/Å. A learned potential proposes how the ions follow a strain or a field, and directions in which it slides are pinned. That can leave one cell's modulus a fifth too high. The moduli are Voigt's averages, an upper bound. Neighbours are counted within 1.32 times the cation's usual distance to its three nearest anions, and their means are over the cations. The mean bond length averages each kind of bond's median. The formation energy is from the elements' crystals and molecules, whose runs had their own cutoff and k-meshes, with no correction. The electrons' responses are plain r²SCAN's. The spectrum is of independent electrons on a finer mesh, with the empty bands raised by HSE06's shift. Tauc's line is fitted where α is 30,000 to 200,000 per cm, and no gap is given where it ends well below the cells' lowest transitions. The index is at 633 nm, from ε∞ in a finite field, with that spectrum's dispersion.", "check_against_measurements": {"summary": "Against measurements on dense films and bulk glasses of oxides and oxynitrides, this method's mean error, and its root-mean-square error in a change, were: density 1% low and 5% (45 cases); Young's modulus 18% low and 21% (29 cases); index 1% high and 3% (34 cases); dielectric constant κ 3% low and 37% (76 cases); Tauc gap 13% low and 23% (31 cases, and 1 with no value). Over amorphous materials of all sorts, they were 1% high and 2% for 50 bond lengths, and 1% high and 13% for 53 coordination numbers. No formation energy or thermal conductivity was compared.", "properties": {"density": {"bar": "met", "least_change_taken_as_resolved": "12%"}, "Young's modulus": {"bar": "missed, with an error in a change of 21% (23% among films), against a bar of 11% and 64% for predicting no change", "least_change_taken_as_resolved": "26%"}, "refractive index": {"bar": "missed, with an error in a change of 4.1% among films, against a bar of 3.5% and 19% for predicting no change", "least_change_taken_as_resolved": "7%"}, "dielectric constant κ": {"bar": "missed, with an error in a change of 37% (45% among films), against a bar of 15% and 90% for predicting no change", "least_change_taken_as_resolved": "45%"}, "Tauc gap": {"bar": "missed, with an error in a change of 23%, against a bar of 9% and 39% for predicting no change", "least_change_taken_as_resolved": "26%"}, "mean bond length": {"bar": "missed, with an error in a change of 2.7% among films, against a bar of 2% and 22% for predicting no change", "least_change_taken_as_resolved": "4%"}, "mean coordination number": {"bar": "missed, with an error in a change of 13% (15% among films), against a bar of 10% and 69% for predicting no change", "least_change_taken_as_resolved": "17%"}}}, "atoms_in_the_cell": {"Al": 18, "O": 63, "Si": 18}, "density_g_per_cm3": 2.578, "youngs_modulus_gpa": 83.946, "mean_coordination": 4.194, "mean_bond_length_angstrom": 1.718, "formation_energy_ev_per_atom": -3.027, "static_dielectric_constant": 5.747, "refractive_index": 1.55, "tauc_gap_ev": 6.367, "bulk_modulus_gpa": 50.844, "shear_modulus_gpa": 34.268, "electronic_dielectric_constant": 2.374, "hse06_gap_between_levels_at_gamma_ev": 5.617, "failures": [], "structure_from_the_learned_potential": {"cubic_cell_side_angstrom": 10.915, "positions_angstrom": {"Al": [[6.503, 1.967, 5.963], [6.598, 2.864, 1.719], [9.154, 0.993, 0.302], [7.599, 7.179, 7.784], [5.61, 4.778, 8.861], [4.195, 1.188, 0.295], [3.485, 9.339, 9.419], [4.061, 3.084, 6.858], [7.905, 10.095, 8.579], [7.926, 8.506, 3.087], [10.773, 9.711, 2.068], [7.119, 1.986, 9.903], [4.337, 1.569, 3.597], [3.913, 4.066, 1.48], [7.212, 7.23, 10.323], [3.16, 9.996, 1.717], [10.163, 6.042, 6.367], [2.254, 1.12, 8.56]], "O": [[0.217, 7.35, 0.226], [5.747, 7.672, 0.272], [7.342, 0.751, 5.027], [3.669, 3.803, 8.596], [1.607, 4.964, 3.388], [3.534, 3.295, 3.086], [1.495, 9.294, 1.293], [3.605, 10.873, 8.393], [8.531, 6.71, 0.392], [2.907, 0.295, 4.545], [1.832, 8.84, 9.589], [6.572, 3.434, 9.276], [4.654, 5.533, 10.163], [4.383, 8.285, 8.409], [3.247, 4.428, 5.526], [10.66, 9.021, 5.528], [9.059, 7.422, 6.781], [3.816, 10.203, 0.055], [9.41, 2.79, 8.768], [7.848, 2.853, 6.596], [2.891, 1.875, 10.086], [5.285, 1.784, 7.419], [3.912, 6.84, 6.234], [7.748, 2.101, 0.666], [3.035, 7.373, 0.432], [2.093, 9.142, 5.277], [4.54, 9.297, 5.883], [5.516, 1.023, 9.941], [9.719, 10.567, 1.101], [4.895, 2.414, 5.183], [7.299, 10.094, 2.668], [10.378, 5.773, 2.128], [7.831, 8.412, 9.135], [0.869, 7.341, 3.826], [1.525, 2.694, 4.696], [0.837, 6.818, 6.445], [1.067, 3.56, 9.276], [0.564, 1.072, 8.732], [6.908, 7.102, 2.842], [8.842, 10.026, 7.136], [4.663, 5.746, 1.822], [6.264, 10.367, 8.001], [9.598, 8.259, 2.254], [8.212, 0.536, 9.688], [3.633, 0.806, 1.994], [2.411, 2.137, 7.049], [5.361, 5.562, 4.358], [10.619, 2.93, 6.532], [0.68, 0.556, 5.922], [6.167, 1.657, 2.904], [6.773, 4.42, 2.429], [4.999, 2.817, 0.883], [10.18, 5.441, 4.73], [9.278, 4.974, 7.36], [10.473, 2.091, 0.066], [3.626, 9.047, 3.109], [5.27, 4.61, 6.943], [6.33, 7.556, 6.7], [5.138, 10.824, 4.044], [8.212, 8.792, 4.747], [2.648, 4.221, 0.341], [0.572, 10.509, 3.417], [6.896, 6.089, 8.961]], "Si": [[2.453, 3.881, 4.176], [6.699, 0.26, 3.656], [9.117, 8.935, 6.028], [10.832, 2.385, 9.469], [5.191, 0.513, 8.409], [1.359, 10.584, 4.776], [4.567, 5.473, 5.743], [1.607, 8.141, 0.088], [0.236, 5.849, 3.539], [3.902, 9.813, 4.504], [9.193, 3.376, 7.262], [4.512, 6.661, 0.344], [9.859, 6.98, 1.19], [1.002, 2.12, 6.123], [6.061, 5.77, 2.902], [2.603, 3.538, 9.813], [0.954, 7.948, 5.334], [4.826, 8.056, 6.884]]}}, "structure_relaxed_by_dft": {"cubic_cell_side_angstrom": 10.88, "positions_angstrom": {"Al": [[6.472, 1.958, 5.945], [6.577, 2.855, 1.717], [9.127, 0.987, 0.309], [7.604, 7.119, 7.738], [5.578, 4.747, 8.832], [4.184, 1.175, 0.304], [3.48, 9.294, 9.396], [4.048, 3.068, 6.834], [7.9, 10.057, 8.554], [7.905, 8.501, 3.053], [10.743, 9.667, 2.059], [7.096, 1.977, 9.88], [4.299, 1.552, 3.592], [3.905, 4.057, 1.478], [7.18, 7.203, 10.272], [3.15, 9.948, 1.715], [10.136, 6.028, 6.349], [2.241, 1.099, 8.537]], "O": [[0.205, 7.31, 0.21], [5.726, 7.666, 0.262], [7.312, 0.745, 5.01], [3.675, 3.796, 8.571], [1.618, 4.958, 3.364], [3.528, 3.275, 3.076], [1.487, 9.258, 1.286], [3.594, 10.823, 8.367], [8.484, 6.666, 0.384], [2.886, 0.31, 4.534], [1.82, 8.812, 9.543], [6.565, 3.419, 9.237], [4.652, 5.496, 10.154], [4.389, 8.24, 8.401], [3.229, 4.417, 5.513], [10.663, 9.018, 5.509], [9.046, 7.418, 6.724], [3.811, 10.155, 0.058], [9.373, 2.803, 8.76], [7.814, 2.853, 6.569], [2.887, 1.863, 10.05], [5.271, 1.767, 7.397], [3.891, 6.831, 6.213], [7.729, 2.088, 0.674], [3.02, 7.342, 0.422], [2.11, 9.123, 5.254], [4.528, 9.287, 5.891], [5.503, 1.009, 9.919], [9.69, 10.508, 1.079], [4.86, 2.4, 5.175], [7.255, 10.074, 2.618], [10.336, 5.727, 2.112], [7.833, 8.366, 9.085], [0.864, 7.321, 3.8], [1.503, 2.694, 4.684], [0.855, 6.789, 6.424], [1.067, 3.553, 9.233], [0.549, 1.063, 8.709], [6.887, 7.097, 2.841], [8.837, 10.022, 7.114], [4.642, 5.74, 1.83], [6.257, 10.318, 7.983], [9.57, 8.218, 2.243], [8.193, 0.537, 9.656], [3.611, 0.794, 1.989], [2.399, 2.132, 7.039], [5.341, 5.545, 4.347], [10.582, 2.967, 6.531], [0.658, 0.568, 5.919], [6.126, 1.661, 2.901], [6.756, 4.416, 2.412], [4.983, 2.806, 0.874], [10.156, 5.411, 4.72], [9.205, 4.998, 7.352], [10.45, 2.087, 0.086], [3.609, 8.995, 3.106], [5.259, 4.594, 6.922], [6.325, 7.519, 6.663], [5.109, 10.776, 4.03], [8.216, 8.818, 4.704], [2.628, 4.209, 0.353], [0.557, 10.488, 3.4], [6.857, 6.065, 8.918]], "Si": [[2.446, 3.866, 4.158], [6.663, 0.259, 3.638], [9.108, 8.939, 5.997], [10.795, 2.384, 9.45], [5.179, 0.498, 8.385], [1.332, 10.56, 4.768], [4.55, 5.459, 5.731], [1.591, 8.107, 0.077], [0.237, 5.822, 3.518], [3.867, 9.77, 4.507], [9.141, 3.391, 7.259], [4.5, 6.644, 0.348], [9.816, 6.936, 1.177], [0.986, 2.132, 6.118], [6.043, 5.763, 2.898], [2.601, 3.531, 9.785], [0.973, 7.921, 5.311], [4.825, 8.031, 6.869]]}}, "run_times": ["melt and quench on the learned potential PET-MAD-S 1.6, 6 runs (99 atoms): 3,460 to 7,322 s each on 4 vCPUs (AMD EPYC, Intel Xeon).", "r²SCAN+rVV10 relaxation in VASP, 6 runs (99 atoms): 212 to 810 s each on 16 vCPUs (AMD EPYC, Intel Xeon).", "r²SCAN response to a field in VASP, 4 runs (99 atoms): 563 to 975 s each on 16 vCPUs (AMD EPYC, Intel Xeon).", "r²SCAN+rVV10 force constants in VASP, 4 runs (99 atoms): 363 to 552 s each on 16 vCPUs (AMD EPYC, Intel Xeon).", "r²SCAN+rVV10 elastic constants in VASP, 6 runs (99 atoms): 612 to 950 s each on 16 vCPUs (AMD EPYC, Intel Xeon).", "HSE06 levels in VASP, 4 runs (99 atoms): 80 to 132 s each on 16 vCPUs (AMD EPYC, Intel Xeon).", "r²SCAN optical spectrum in VASP, 4 runs (99 atoms): 340 to 632 s each on 16 vCPUs (AMD EPYC, Intel Xeon)."]}